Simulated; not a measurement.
{"formula": "Al4SnSe7", "space_group": "Pc", "property": "point defect", "of": {"defect": "Al on Sn's site"}, "method": {"name": "HSE06 supercell at one k-point, with the atoms held where r²SCAN+rVV10 left them after a search in PBEsol, and corrected for its size", "program": "VASP 6.6.1, with our DFT code for the band gap and the permittivities, and pydefect 0.10.1 for the correction"}, "notes": ["Charges from +1 to −1 were calculated, in a supercell of 48 atoms whose images lie 10.1 Å apart. There, at one mean-value k-point, away from Γ, VASP relaxed ten defect structures with PBEsol, and then, with r²SCAN+rVV10, the best at each charge that the defect held. A relaxation stops, often at its first step in the second functional, once it is predicted to gain under 4 meV more in the first or 8 meV in the second, and that gain is counted. One that runs out of steps may have up to 50 meV left. The size correction (after Kumagai and Oba) uses a static permittivity of 7.3 to 19.4 by axis.", "Only the nearest neighbours are listed, so longer bonds may be left out.", "The remaining notes are on the crystal's structure and ground state.", "The gap in r²SCAN+rVV10 is typically 20 to 30% too narrow, by our tests."], "caution": "Some of these results are doubtful; see the notes after them.", "structure": {"cell": {"a": 7.597, "b": 6.685, "c": 13.022, "beta": 106.45}, "sites": [["Al", "2a", 0, 0.0598, 0], ["Al", "2a", 0.2489, 0.4235, 0.5067], ["Al", "2a", 0.3708, 0.2467, 0.2404], ["Al", "2a", 0.5041, 0.0722, 0.0025], ["Sn", "2a", 0.8457, 0.3657, 0.1917], ["Se", "2a", 0.0914, 0.0582, 0.1922], ["Se", "2a", 0.2144, 0.2437, 0.9266], ["Se", "2a", 0.3669, 0.4165, 0.693], ["Se", "2a", 0.4807, 0.2654, 0.4364], ["Se", "2a", 0.6058, 0.053, 0.1946], ["Se", "2a", 0.7304, 0.2618, 0.9534], ["Se", "2a", 0.958, 0.2732, 0.4354]], "relaxed_in": "r²SCAN+rVV10", "starting_structure": "a guess, made by putting other elements into another crystal's structure, and relaxing or resizing it with learned potentials"}, "values": {"host_band_gap_eV": 3.21, "stable_charges": [1, 0, -1], "transition_levels": [{"charges": "+1/0", "above_valence_band_eV": 1.95, "below_conduction_band_eV": 1.26}, {"charges": "0/-1", "above_valence_band_eV": 2.13, "below_conduction_band_eV": 1.08}]}, "ground_state": {"method": "r²SCAN+rVV10", "program": "our DFT code", "energy_above_hull_meV_per_atom": 0, "magnetic_order": "none"}, "notes_on_the_results": {"notes": ["VASP then ran HSE06 on three of the defect's structures and on the perfect cell, with the atoms held. Those are the states that were stable in r²SCAN or might become so, and the hybrid hasn't tested any other charge. The valence-band top is the perfect cell's highest level, moved by r²SCAN's step from its k-point to the true top, and the gap of 3.2 eV is HSE06's by our DFT code. These values leave out spin–orbit coupling, which narrows the ground state's gap by 0.07 eV.", "As the Fermi level rises through the gap, the defect's charge goes from +1 to 0, then −1. (+1/0) lies 1.95 eV above the valence-band top and 1.26 eV below the conduction-band bottom. (0/−1) lies 2.13 eV above the valence-band top and 1.08 eV below the conduction-band bottom.", "Counting from the valence-band top, the study from r²SCAN+rVV10's energies, in the same gap, has (+1/0) at 1.76 eV; (0/−1) at 2.14 eV.", "At a charge of −1, it has 4 Se at 2.76 to 3.24 Å, where Sn had 4 Se at 2.78 to 3.11 Å. At a charge of 0, with one unpaired electron and 54% of the atoms' spin on one Al, it has 4 Se at 2.48 to 2.84 Å, where Sn had 4 Se at 2.78 to 3.11 Å, and lies 0.6 Å off the site. At a charge of +1, it has 4 Se at 2.40 to 2.52 Å, where Sn had 4 Se at 2.78 to 3.11 Å, and lies 1.3 Å off the site, and one Se atom has moved 0.8 Å towards the defect's site.", "The charge 0 is stable by only 0.09 eV, which is within this method's error, so it may not be stable at all. HSE06 often makes so wide a gap too narrow, by a few tenths of an eV or, in the widest, by over 2 eV, so levels may lie further from one edge or both than is given, and one just inside the true gap may be missed."], "on_the_method": {"known_error": "This sort of defect wasn't checked systematically, but donors' levels deeper than 0.1 eV were 0.3 eV from measured ones on average, and anion vacancies' 0.5 eV."}}, "run_times": {"this_property": ["Our DFT code, r²SCAN single point (24 atoms, 18 k-points): 26 s on 4 vCPUs (AMD EPYC).", "Our DFT code, r²SCAN single point (24 atoms, 72 k-points): 26 s on 16 vCPUs (AMD EPYC).", "Our DFT code, r²SCAN single point with band energies, 5 runs (24 atoms): from 15 s (18 k-points, bands at 8 k-points) to 51 s (18 k-points, bands at 69 k-points) on 16 vCPUs (AMD EPYC), summing to 2.4 min.", "Our DFT code, HSE06 single point with band energies (24 atoms, 18 k-points, bands at 5 k-points): 4.8 min on 32 vCPUs (AMD EPYC).", "Our DFT code, r²SCAN DFPT Γ-point phonons, permittivity and Born charges with their ground state (24 atoms, 18 k-points, further k-points of its own for the field's response): 2.7 min on 16 vCPUs (AMD EPYC).", "Our DFT code, r²SCAN DFPT Γ-point phonons with their ground state (24 atoms, 60 k-points): 3.5 min on 16 vCPUs (AMD EPYC).", "pydefect, finite-size charge corrections, 11 runs: 2 s each on 4 vCPUs (Intel Xeon), summing to 22 s.", "Its runs, timed or not, include those on the perfect crystal, and the semilocal search for the defect's structures."]}}